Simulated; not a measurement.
{"formula": "Cs5I4F", "space_group": "I4", "property": "orbital make-up of the electronic states", "method": {"name": "r²SCAN+rVV10, with Löwdin's projections of the states", "program": "our DFT code", "known_error": "In our tests on 61 crystals, our DFT code and VASP agreed within 0.05 eV on a centre and 1 point on a share nine times in ten, but another choice of orbitals often changes a share by 10 to 60% of itself, and typically moves a centre by 0.1 eV, or by 0.3 for an early metal's d and 0.7 for a metal's p."}, "notes": ["Our DFT code projects the states on free atoms' orbitals, made orthogonal by Löwdin's method, and our own script averages over energy, so counts and shares are approximate.", "A shell's centre is the mean energy of the middle 80% of its filled states, over all its element's atoms, and its marks are the means around their 10% and 90% points. Its count includes its share of the bonds, so a formally empty shell has one too.", "What a shell has below the lowest energy that is counted, as in the 2s bands of N, O and F, is left out, so its count can be short.", "Energies are from the valence-band top, and states are counted down to −12 eV, or −17 for Cs 5p. A shell may have gaps between its marks, so its centre is a mean and needn't be a level. Weight in a distant band can pull a mark far out, and the centre too.", "The shares of the highest filled and the lowest empty state are means over any states that are degenerate with them. Those within 0.3 eV can differ, since a flatter band nearby can outweigh that state.", "The empty d shell of Cs isn't projected on, so the other atoms' shares take in part of that weight.", "These states are calculated without spin–orbit coupling, which would split Cs 5p and I 5p.", "The remaining notes are on the crystal's structure and ground state.", "The gap of a halide in r²SCAN+rVV10 is typically 25 to 35% too narrow, by our tests.", "With spin–orbit coupling a gap in r²SCAN+rVV10 is usually too narrow, so it needn't be nearer the real one than the gap without."], "caution": "Some of these results are doubtful; see the notes after them.", "values": {"filled_shells": {"Cs 5p": {"electrons_per_atom": 6.0, "centre_eV": -7.02, "lower_mark_eV": -7.2, "upper_mark_eV": -6.8}, "I 5p": {"electrons_per_atom": 5.7, "centre_eV": -0.44, "lower_mark_eV": -0.8, "upper_mark_eV": -0.1}, "F 2p": {"electrons_per_atom": 5.9, "centre_eV": -1.69, "lower_mark_eV": -1.7, "upper_mark_eV": -1.6}}, "shares_within_0.3_eV_of_the_valence_band_top_percent": {"I 5p": 97, "the rest": 3}, "shares_within_0.3_eV_of_the_conduction_band_bottom_percent": {"I 5p": 2, "the rest": 98}, "shares_of_the_highest_filled_state_percent": {"I 5p": 97, "the rest": 3}, "shares_of_the_lowest_empty_state_percent": {"the rest": 100}}, "structure": {"cell": {"a": 11.448, "c": 7.559}, "sites": [["Cs", "2a", 0, 0, 0], ["Cs", "8c", 0.0892, 0.2534, 0.4191], ["I", "8c", 0.0811, 0.3066, 0.9151], ["F", "2a", 0, 0, 0.3747]], "relaxed_in": "r²SCAN+rVV10", "starting_structure": "a calculated one from the Alexandria database"}, "ground_state": {"method": "r²SCAN+rVV10", "program": "our DFT code", "energy_above_hull_meV_per_atom": 83, "magnetic_order": "none"}, "notes_on_the_results": {"notes": ["The highest energy at which Cs 5p holds most of the states is −6.74 eV, and the next band begins 5.00 eV above that.", "The rest of the states lies in shells that aren't named, such as most elements' outer s, or in no orbital, as between the atoms. At the conduction-band bottom it is so large that the named shells are a poor description. Most metals' empty p shells aren't projected on, so their neighbours' counts and shares take in part of that weight."]}, "run_times": {"this_property": ["Our DFT code, r²SCAN+rVV10 single point with density of states (10 atoms, 4×4×4 k-mesh, 9×9×9 k-mesh for the density of states): 54 s on 16 vCPUs (Intel Xeon)."]}}